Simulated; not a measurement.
{"formula": "Mn23B2C4", "space_group": "Imm2", "property": "plasma frequency and Fermi velocity", "method": {"name": "r²SCAN", "program": "The DFT code and BoltzTraP2 26.3.1", "known_error": "In our tests on 28 metals, its plasma frequencies missed the measured ones by 13% in the median and were mostly too high, most of all in the magnets Fe and FeSn, at 1.7 and 2.6 times the measured."}, "notes": ["BoltzTraP2 interpolated the bands from 476 irreducible k-points. The sums over the Fermi surface are at 300 K, without spin–orbit coupling, averaged over magnetic domains. The plasma frequency is Drude's, unscreened. All electrons are taken to have one mean free path λ, which isn't calculated. Correlations that make electrons heavier are left out.", "These are the figures of the magnetic order that is given, and can change much with that order.", "The remaining notes are on the crystal's structure and ground state.", "r²SCAN can give a metal moments that are too large, or that the real one lacks, and can choose the wrong order.", "r²SCAN's large moments on Mn made several metals' volumes over 5% too large in our tests."], "caution": "The crystal's structure or ground state is in some doubt; see the notes after the results.", "values": {"plasma_frequency_eV": 0.95, "rms_fermi_velocity_1e5_m_per_s": 0.8, "resistivity_times_mean_free_path_1e-16_ohm_m2": 46.8, "lowest_plasma_frequency_eV": 0.89, "highest_plasma_frequency_eV": 1.06, "resistivity_times_mean_free_path_along_best_axis_1e-16_ohm_m2": 39.8, "resistivity_times_mean_free_path_along_worst_axis_1e-16_ohm_m2": 51.8, "spin_polarisation_of_current_percent": -8}, "structure": {"cell": {"a": 7.639, "b": 10.823, "c": 7.556}, "sites": [["Mn", "2a", 0, 0, 0], ["Mn", "2a", 0, 0, 0.3098], ["Mn", "2a", 0, 0, 0.6476], ["Mn", "4c", 0.3344, 0, 0.6743], ["Mn", "4d", 0, 0.2451, 0.1646], ["Mn", "4d", 0, 0.3824, 0.9049], ["Mn", "4d", 0, 0.383, 0.4285], ["Mn", "8e", 0.169, 0.1735, 0.4929], ["Mn", "8e", 0.17, 0.1687, 0.8312], ["Mn", "8e", 0.2294, 0.3825, 0.6631], ["B", "4c", 0.2702, 0, 0.39], ["C", "4c", 0.2801, 0, 0.9534], ["C", "4d", 0, 0.2807, 0.6658]], "relaxed_in": "r²SCAN", "starting_structure": "a calculated one from the Materials Project"}, "ground_state": {"method": "r²SCAN", "program": "dft", "energy_above_hull_meV_per_atom": 78, "magnetic_order": "ferrimagnetic", "kind_of_order_is_decided_in_this_method": false}, "notes_on_the_results": {"notes": ["The plasma frequency is 1.06 eV along a, 0.90 along b and 0.89 along c, with a root mean square of 0.95.", "The resistivity times λ is 39.8 × 10⁻¹⁶ Ω m² along a, 51.1 along c and 51.8 along b, with a harmonic mean of 46.8.", "The mean plasma frequency is 0.65 eV for the majority spin and 0.70 eV for the minority spin, which add in squares. In these sums the two spins have 0.30 and 0.29 states per eV and atom, with root-mean-square velocities of 0.76 and 0.84 × 10⁵ m/s. With one relaxation time, the current's spin polarisation is 8%, in favour of the minority spin.", "The remaining notes are on the crystal's structure and ground state.", "The magnetic order is undecided, since the lowest states are too close to rank with confidence.", "In its magnetic order, a distortion strains the crystal by up to 0.3% and shifts atoms by up to 0.09 Å, which is averaged out in the structure that is given."]}, "run_times": {"this_property": ["r²SCAN single point with band energies, 8 runs (29 atoms, 300 k-points, spin-polarised): from 2.5 min (bands at 160 k-points) to 8.1 min (bands at 238 k-points) on 16 vCPUs, summing to 45 min.", "BoltzTraP2, band interpolation and Boltzmann transport, 3 runs (29 atoms): from 8 s (23 bands, 68 irreducible k-points) to 8 s (24 bands, 476 irreducible k-points) on 4 vCPUs (AMD EPYC), summing to 24 s.", "Together these used 12 vCPU-hours."]}}